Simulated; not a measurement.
{"what": "The passage of one Ni atom through monolayer h-BN with a four-atom hole (one N and its three neighbours) whose 6 rim atoms each carry one H.", "series": ["Metals through monolayer h-BN with a four-atom hole (one N and its three neighbours) whose 6 rim atoms each carry one H (the metal changes)", "Ni through openings in monolayer h-BN (the opening changes)"], "method": "Plane-wave PAW DFT in our DFT code, with a smooth cutoff about 510 eV, Gaussian smearing of 0.01 eV, a dipole correction and a search for lower electronic states at each minimum and top. Structures, and every value that names no other method, are from r²SCAN+rVV10 on Γ alone, at its own lattice constant. The values of HSE06+rVV10, rev-vdW-DF2, RPBE are single points at those structures, and not their own minima or saddles. HSE06's rVV10 has our DFT code's own fitted damping. RPBE has no dispersion. The periodic cell is neutral, with one guest, and the sheet free-standing, with no substrate, metal film or field. Energies are static, with no zero-point or thermal terms, and with collinear spin and no spin–orbit coupling.", "search": "The learned potential PET-MAD-S 1.6 proposed the structures: it dropped the atom on up to ten spots of each face (or of one, where they're alike) and put it at 16 random places in the sheet, all within 3.1 Å of the defect's middle, and relaxed 3 ways through, of which 1 had its minima relaxed in DFT. The minima and tops given here were then relaxed in r²SCAN+rVV10, with every atom free and the cell fixed, the tops by a climbing elastic band. The atom was also dropped into the widest channel in r²SCAN+rVV10 itself. The path is the lowest over all those hops, which may be joined through copies by symmetry. Hops that looked far lower than the highest weren't climbed. No path was tried on which the atom stays behind in place of one of the sheet's, so a lower route may exist. Bands were split at their relaxed dips, which then count as stops.", "lab_check": "The barriers are unchecked, as we found no measured one for a metal's passage through a known opening. Against related measurements, mostly on supported sheets or bulk crystals, r²SCAN+rVV10 missed two of our marks. Taking a top under the free atom's energy plus 0.3 eV as passable, it gave 4 of 5 reported outcomes (3 of them inferred with DFT's help), but not the only one that was blocked, Au at bilayer silica. For K on graphene it gave a binding 46% (0.46 eV) stronger, and a height just over 7% lower, than those on graphite, against marks of 25% and 7%. It met our marks on 6 bond lengths in graphene's holes (1.2% off on average; 4 are EXAFS fits of N-doped carbon powders) and on adatoms' sites and magnetism (5 of 6 right, but not Co's site).", "known_errors": "The search can miss a lower path or minimum. A second one, with other random starts and twice the effort, moved 5 of 58 random cases' barriers by over 0.1 eV: one down by 0.4 eV (53%), and four up by 8 to 14%. Another learned potential led DFT to a barrier over 0.1 eV lower in 2 of 27 (by 4 to 5%), and to such a deeper minimum in 1 of 28 (by 7% of its binding). Cells about twice as large moved 10 barriers by 0.05 eV on average (1.5% of their mean, but 45% of the smallest), and their binding energies by up to 7%, though the cases that depend most on the k-mesh weren't among them. In 4 cases VASP, on the same structures, differed by up to 0.02 eV in the barrier (at most 8%) and up to 0.13 eV in the binding energy (29% of that one).", "definitions": "A minimum counts if the guest has pulled none of the sheet's atoms from its place and lies within 3.9 Å of the defect's axis, or else only where no other was found. A landing is the lowest such one that an atom dropped from that side relaxed into, which can lie within the sheet, or at which the proposed paths stopped at over 0.5 Å from the middle on that side, if the way from there has the same top. A barrier is the path's top over that landing, so it leaves out the energy to get away again afterwards. The binding energy is the free atom's and the empty sheet's, less that of the deepest minimum that counts, which needn't lie on the path. A height is over the sheet's middle plane, as that lies about the atom. The solid metal is fcc Ni.", "empty_sheet": {"cell": "B33N35H6", "unstrained_lattice_constant_A": 2.499, "faces_are_alike": true, "widest_straight_channel_radius_to_the_nuclei_A": 1.78, "buckling_A": 1.79, "cell_moment_muB": {"r²SCAN+rVV10": 0.0, "HSE06+rVV10": 0.0, "rev-vdW-DF2": 0.0, "RPBE": 0.0}, "highest_filled_and_lowest_empty_level_from_the_upper_vacuum_eV": {"r²SCAN+rVV10": [-5.99, -0.99], "HSE06+rVV10": [-6.55, -1.15]}, "about": "This is the lowest form that was found from starts near the plain cut. One whose atoms have hopped to other sites could be lower.", "largest_move_as_the_opening_relaxed_A": 1.51}, "free_atom_moment_muB": {"r²SCAN+rVV10": 2.0, "HSE06+rVV10": 2.0, "rev-vdW-DF2": 2.0, "RPBE": 2.0}, "outcome": "In r²SCAN+rVV10 the cell's moment is 2 μB at the upper landing and 0 at the top, so the barrier assumes that the spin changes freely on the way.", "energies": {"barrier_from_above_eV": {"r²SCAN+rVV10": 0.56, "HSE06+rVV10": 0.9, "rev-vdW-DF2": 0.09, "RPBE": 0.04}, "binding_energy_eV": {"r²SCAN+rVV10": 0.79, "HSE06+rVV10": 0.55, "rev-vdW-DF2": 0.78, "RPBE": 0.06}, "top_over_the_free_atom_eV": {"r²SCAN+rVV10": -0.22, "HSE06+rVV10": 0.35, "rev-vdW-DF2": -0.69, "RPBE": -0.02}, "deepest_minimum_over_the_solid_metal_eV": {"r²SCAN+rVV10": 4.06}, "top_over_the_solid_metal_eV": {"r²SCAN+rVV10": 4.62}, "deepest_minimum_over_an_adatom_on_the_perfect_sheet_eV": {"r²SCAN+rVV10": -0.13, "HSE06+rVV10": -0.32, "rev-vdW-DF2": 0.33, "RPBE": 0.37}, "top_over_an_adatom_on_the_perfect_sheet_eV": {"r²SCAN+rVV10": 0.43, "HSE06+rVV10": 0.58, "rev-vdW-DF2": 0.42, "RPBE": 0.41}}, "agreement": {"barrier_from_above": "The 4 functionals span 0.86 eV (154% of r²SCAN+rVV10's value), and agree on the sign.", "binding_energy": "The 4 functionals span 0.73 eV (92% of r²SCAN+rVV10's value), and agree on the sign.", "top_over_the_free_atom": "The 4 functionals span 1.04 eV (473% of r²SCAN+rVV10's value), and differ in sign."}, "landing_from_above": {"height_A": 1.58, "nearest_neighbours_A": {"B": [2.15], "N": [2.22, 2.23]}, "guest_hirshfeld_moment_muB": 1.7, "guest_bader_charge_e": 0.03, "largest_move_of_a_sheet_atom_A": 0.3, "cell_moment_muB": {"r²SCAN+rVV10": 2.0, "HSE06+rVV10": 2.0, "rev-vdW-DF2": 0.0, "RPBE": 2.0}, "highest_filled_and_lowest_empty_level_from_the_upper_vacuum_eV": {"r²SCAN+rVV10": [-4.24, -2.89], "HSE06+rVV10": [-4.26, -2.28]}}, "top_of_the_path": {"height_A": 1.12, "nearest_neighbours_A": {"N": [1.86], "B": [2.19]}, "guest_hirshfeld_moment_muB": 0.11, "guest_bader_charge_e": 0.17, "largest_move_of_a_sheet_atom_A": 0.8, "cell_moment_muB": {"r²SCAN+rVV10": 0.0, "HSE06+rVV10": 0.0, "rev-vdW-DF2": 0.0, "RPBE": 0.0}, "highest_filled_and_lowest_empty_level_from_the_upper_vacuum_eV": {"r²SCAN+rVV10": [-3.76, -2.69], "HSE06+rVV10": [-3.99, -2.33]}, "energy_of_bending_the_sheet_alone_eV": 0.84}, "lower_minimum_with_an_atom_of_the_sheet_out_of_its_place": {"under_the_deepest_that_counts_eV": 0.96, "height_A": 1.35, "from_the_axis_A": 1.66, "nearest_neighbours_A": {"H": [1.52], "N": [1.86, 2.07]}, "sheet_bonds_opened": ["H–N from 1.01 to 3.08 Å"]}, "path": {"about": "From above to below, in r²SCAN+rVV10. Energies count from the landing from above, and the images' include the smearing's entropy.", "steps": [{"minimum_eV": 0.0, "height_A": 1.58, "nearest_neighbours_A": {"B": [2.15], "N": [2.22, 2.23]}}, {"hop": "a copy of another by symmetry", "top_eV": 0.11, "images_height_A": [1.59, 1.65, 1.76, 1.77, 1.8], "images_eV": [0.0, 0.02, 0.11, 0.04, 0.03], "images_cell_moment_muB": [2.0, 2.0, 0.0, 0.0, 0.0]}, {"minimum_eV": 0.03, "height_A": 1.79, "nearest_neighbours_A": {"N": [1.93], "B": [2.21]}}, {"hop": "climbed", "top_eV": 0.56, "images_height_A": [1.79, 1.57, 1.12, 0.54, 0.24], "images_eV": [0.03, 0.15, 0.56, 0.18, 0.12], "images_cell_moment_muB": [0.0, 0.0, 0.0, 0.0, 0.0]}, {"minimum_eV": 0.12, "height_A": 0.24, "nearest_neighbours_A": {"N": [1.85, 1.89], "B": [2.17]}}, {"hop": "climbed", "top_eV": 0.56, "images_height_A": [0.24, -0.24, -1.11, -1.76], "images_eV": [0.12, 0.12, 0.56, 0.04], "images_cell_moment_muB": [0.0, 0.0, 0.0, 0.0]}, {"minimum_eV": 0.03, "height_A": -1.8, "nearest_neighbours_A": {"N": [1.92], "B": [2.22]}}, {"hop": "climbed", "top_eV": 0.11, "images_height_A": [-1.8, -1.77, -1.76, -1.65, -1.59], "images_eV": [0.03, 0.04, 0.11, 0.02, 0.0], "images_cell_moment_muB": [0.0, 0.0, 0.0, 2.0, 2.0]}, {"minimum_eV": 0.0, "height_A": -1.58, "nearest_neighbours_A": {"B": [2.15], "N": [2.22, 2.23]}}], "crosses_this_far_from_the_axis_A": 1.7, "higher_paths_tops_eV": [0.76]}, "structures": {"about": "Cartesian positions in Å, from r²SCAN+rVV10, of the guest and of 24 of the sheet's atoms about its way.", "cell": [[14.996, 0.0, 0.0], [-7.498, 12.987, 0.0], [0.0, 0.0, 14.0]], "empty": ["B -2.49 2.89 -0.25", "N -1.26 2.27 -0.64", "N -2.49 4.33 -0.12", "N 1.32 -2.20 0.01", "N 2.57 -0.04 -0.01", "B 0.00 2.96 -0.64", "N 1.26 2.33 -0.90", "B -1.25 5.06 -0.15", "N 0.00 4.36 -0.31", "B 2.54 -1.47 0.00", "B 3.76 0.72 -0.18", "B 2.51 2.92 -0.52", "N 3.74 2.17 -0.34", "B -3.75 0.71 0.24", "N -2.59 -0.04 0.63", "N -3.72 2.15 -0.01", "B -2.57 -1.48 0.64", "N -1.39 -2.25 0.89", "H -0.58 -1.79 1.28", "H -1.76 0.47 0.88", "H -1.28 1.29 -0.89", "H 1.27 1.40 -1.28", "H 1.71 0.46 0.17", "H 0.46 -1.71 -0.17"], "landing_from_above": ["Ni 0.13 1.81 1.16", "B -2.51 2.90 -0.20", "N -1.25 2.24 -0.53", "N -2.49 4.33 -0.16", "N 1.33 -2.19 0.11", "N 2.58 -0.05 0.10", "B -0.01 2.97 -0.64", "N 1.25 2.27 -0.72", "B -1.25 5.07 -0.27", "N 0.00 4.39 -0.46", "B 2.55 -1.47 0.07", "B 3.76 0.72 -0.10", "B 2.52 2.92 -0.42", "N 3.74 2.17 -0.24", "B -3.75 0.71 0.28", "N -2.61 -0.05 0.68", "N -3.72 2.15 0.05", "B -2.58 -1.49 0.66", "N -1.41 -2.26 0.94", "H -0.63 -1.79 1.38", "H -1.78 0.42 1.01", "H -1.30 1.27 -0.81", "H 1.29 1.32 -1.08", "H 1.74 0.40 0.46", "H 0.48 -1.67 0.02"], "top_of_the_path": ["Ni -0.83 1.42 0.66", "B -2.49 2.88 -0.22", "N -1.30 2.30 -0.91", "N -2.48 4.31 -0.02", "N 1.32 -2.20 0.02", "N 2.56 -0.04 -0.14", "B 0.02 2.94 -0.67", "N 1.29 2.38 -1.10", "B -1.23 5.04 -0.09", "N 0.02 4.34 -0.27", "B 2.54 -1.47 -0.05", "B 3.76 0.72 -0.29", "B 2.53 2.94 -0.63", "N 3.76 2.17 -0.46", "B -3.77 0.71 0.30", "N -2.63 -0.03 0.84", "N -3.72 2.13 0.02", "B -2.57 -1.48 0.75", "N -1.39 -2.26 0.99", "H -0.57 -1.79 1.34", "H -2.11 0.44 1.60", "H -1.43 1.53 -1.56", "H 1.30 1.45 -1.49", "H 1.69 0.45 -0.02", "H 0.46 -1.70 -0.15"]}, "run_times": ["relaxation with r²SCAN+rVV10 in our DFT code (2 atoms): 4 s on 8 vCPUs (AMD EPYC).", "starting structures, relaxed by the learned potential PET-MAD-S 1.6 (74 atoms): 88 s on 4 vCPUs (AMD EPYC).", "r²SCAN+rVV10 relaxations in our DFT code, with searches for lower electronic states, 28 runs (74 to 75 atoms): 35 to 446 s each on 16 vCPUs (AMD EPYC, Intel Xeon).", "a search for resting places and paths, by the learned potential PET-MAD-S 1.6 (75 atoms): 1,441 s on 8 vCPUs (Intel Xeon).", "r²SCAN+rVV10 climbing elastic band in our DFT code, with a search for lower electronic states at its top, 11 runs (75 atoms): 320 to 5,091 s each on 16 vCPUs (AMD EPYC).", "single points in our DFT code, with searches for lower electronic states, by r²SCAN+rVV10, rev-vdW-DF2, RPBE, 4 runs (1 to 75 atoms): 43 to 329 s each on 16 vCPUs (AMD EPYC, Intel Xeon).", "HSE06+rVV10 single point in our DFT code, started from r²SCAN+rVV10's, with searches for lower electronic states, 3 runs (1 to 75 atoms): 22 to 33 s each on one H200.", "HSE06+rVV10 single point in our DFT code, started from r²SCAN+rVV10's, with searches for lower electronic states (75 atoms): 33 s on one H100.", "single points in our DFT code, with searches for lower electronic states, by r²SCAN+rVV10 (74 atoms): 48 s on 16 vCPUs (Intel Xeon).", "r²SCAN+rVV10 relaxation of the solid metal in our DFT code (1 atoms): 9 s on 8 vCPUs (AMD EPYC)."]}